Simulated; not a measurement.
{"formula": "K2MnHf2Te6", "space_group": "C2/m", "property": "effective masses", "method": {"name": "r²SCAN+rVV10 without spin–orbit coupling or phonons, as the bare bands' conductivity masses, averaged over each edge's carriers at 300 K", "program": "The DFT code and BoltzTraP2 26.3.1", "known_error": "We have no test on magnets, whose masses depend strongly on the functional."}, "notes": ["A carrier's mass is the harmonic mean over directions.", "The distance to the next band is the least at one k-point, among the states within 0.1 eV of the edge.", "The masses are averaged over magnetic domains.", "Spin–orbit coupling on its heavy atoms can change the masses markedly.", "The moments are held in their order, which a real crystal may have lost at 300 K. Another order, even of nearly the same energy, can halve or double a heavy mass.", "The remaining notes are on the crystal's structure and ground state.", "Without a U, the gap in r²SCAN+rVV10 of a compound with moments on an open d shell can be several times too narrow.", "With spin–orbit coupling a gap in r²SCAN+rVV10 is usually too narrow, so it needn't be nearer the real one than the gap without.", "r²SCAN+rVV10 can choose the wrong magnetic order, or give one to a crystal that really has none."], "caution": "Some of these results are doubtful; see the notes after them.", "values": {"electron_mass_mₑ": 0.8, "electron_masses_by_direction_mₑ": {"at 2° from a": 0.48, "along b": 0.71, "at 2° from the normal to the ab plane": 3.9}, "electron_density_of_states_mass_mₑ": 2.4, "effective_density_of_conduction_states_at_300_K_per_cm3": 9.1e+19, "distance_to_the_next_conduction_band_of_its_spin_eV": 0.04, "hole_mass_mₑ": 0.78, "hole_masses_by_direction_mₑ": {"along b": 0.44, "at 2° from a": 0.67, "at 2° from the normal to the ab plane": 9.8}, "hole_density_of_states_mass_mₑ": 1.9, "effective_density_of_valence_states_at_300_K_per_cm3": 6.8e+19, "distance_to_the_next_valence_band_of_its_spin_eV": 0.0}, "structure": {"cell": {"a": 7.18, "b": 12.446, "c": 8.594, "beta": 106.08}, "sites": [["K", "4g", 0, 0.1648, 0], ["Mn", "2c", 0, 0, 0.5], ["Hf", "4h", 0, 0.332, 0.5], ["Te", "4i", 0.2749, 0, 0.3012], ["Te", "8j", 0.2353, 0.1667, 0.6991]], "relaxed_in": "r²SCAN+rVV10", "starting_structure": "a calculated one from the Alexandria database"}, "ground_state": {"method": "r²SCAN+rVV10", "program": "dft", "energy_above_hull_meV_per_atom": 21, "magnetic_order": "antiferromagnetic"}, "notes_on_the_results": {"notes": ["The magnetic cell is twice as large as the crystal's primitive cell. That folds the bands, so the next band can be the same one, brought from another wavevector.", "A check of the slopes at some points suggests that the interpolation makes the holes about 11% too heavy.", "The remaining notes are on the crystal's structure and ground state.", "The ground state's band edges weren't searched for again with spin–orbit coupling, so its gap with that may be too wide."]}, "run_times": {"this_property": ["r²SCAN+rVV10 single point with band energies, 6 runs (22 atoms, 72 k-points, spin-polarised): from 73 s (bands at 46 k-points) to 6.4 min (bands at 320 k-points) on 16 vCPUs (Intel Xeon), summing to 22 min.", "BoltzTraP2, band interpolation and Boltzmann transport (22 atoms, 18 bands, 609 irreducible k-points): 42 s on 4 vCPUs (AMD EPYC).", "Together these used 5.8 vCPU-hours."]}}